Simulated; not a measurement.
{"formula": "TiGeF6", "space_group": "Fm-3m", "property": "phonon spectrum", "method": {"name": "harmonic phonons by finite displacements in r²SCAN+U", "program": "Our DFT code for the forces and phonopy 4.13 for the interpolation, with our own scripts for the force constants and sums", "known_error": "In our tests of r²SCAN, 11 of 136 crystals with a measured structure had an imaginary mode, and in 7 crystals whose lowest mode was at 20i to 73i cm⁻¹, VASP's lay within 9 cm⁻¹ of it."}, "notes": ["The force constants are from frozen waves at 8 distinct wavevectors, on a superlattice that is at least 23 Å across.", "The LO–TO splitting is from Born charges and ε∞ found by perturbation theory in our DFT code with r²SCAN+U.", "The optical frequencies at Γ are without the shift of the longitudinal modes.", "The zone's boundary is listed only where a wave doubles the cell.", "The dispersion's lines are in the reciprocal axes of the conventional cell, and run from Γ up to the wave that doubles the primitive cell. A point with * is interpolated, which is least sure for the lowest branches, and can make a real mode imaginary. At ζ = 0 the longitudinal modes have their shift for that direction.", "A negative frequency is an imaginary one.", "The remaining notes are on the crystal's structure and ground state.", "In our tests on five chlorides and bromides, the gap in r²SCAN with a U was up to 1.5 eV too narrow. We have tested no fluoride, whose gap may be several eV too narrow."], "caution": "Some of these results are doubtful; see the notes after them.", "structure": {"cell": {"a": 8.2}, "sites": [["Ti", "4a", 0, 0, 0], ["Ge", "4b", 0.5, 0.5, 0.5], ["F", "24e", 0.229, 0, 0]], "relaxed_in": "r²SCAN+U (U = 1.4 eV on Ti)", "starting_structure": "a calculated one from the Alexandria database"}, "values": {"has_imaginary_modes": true, "most_imaginary_frequency_cm-1": -151, "most_imaginary_at": "X", "highest_frequency_cm-1": 678, "optical_frequencies_at_gamma_cm-1": [-54, -54, -54, -36, -36, -36, 125, 125, 125, 233, 233, 233, 251, 251, 251, 431, 431, 453, 453, 453, 619], "highest_longitudinal_frequency_at_gamma_cm-1": 668, "frequencies_at_zone_boundary_cm-1": {"X": [-151, -121, -121, -36, 43, 43, 66, 66, 66, 130, 131, 131, 237, 237, 254, 256, 256, 279, 432, 462, 462, 480, 543, 607], "L": [-63, -63, 36, 80, 80, 107, 107, 116, 130, 136, 136, 177, 244, 244, 252, 275, 275, 300, 360, 360, 495, 495, 596, 678]}, "dispersion_cm-1": {"(ζ, 0, 0)": {"ζ = 0": [-54, -54, -36, -36, -36, 0, 0, 0, 125, 125, 125, 207, 233, 233, 251, 251, 251, 262, 431, 431, 453, 453, 619, 668], "ζ = 1/4*": [-76, -76, -36, 18, 18, 41, 41, 60, 126, 126, 126, 208, 234, 234, 252, 252, 252, 261, 420, 432, 455, 455, 615, 670], "ζ = 1/2": [-101, -101, -36, 29, 29, 59, 59, 61, 128, 128, 128, 175, 234, 234, 253, 254, 254, 287, 407, 432, 457, 457, 610, 642], "ζ = 3/4*": [-118, -118, -101, -36, 41, 41, 65, 65, 110, 129, 130, 130, 236, 236, 254, 256, 256, 290, 432, 437, 460, 460, 587, 607], "ζ = 1": [-151, -121, -121, -36, 43, 43, 66, 66, 66, 130, 131, 131, 237, 237, 254, 256, 256, 279, 432, 462, 462, 480, 543, 607]}, "(ζ, ζ, 0)": {"ζ = 0": [-54, -54, -36, -36, -36, 0, 0, 0, 125, 125, 125, 207, 233, 233, 251, 251, 251, 262, 431, 431, 453, 453, 619, 668], "ζ = 1/4*": [-86, -60, -25, 26, 53, 55, 73, 75, 124, 127, 129, 205, 234, 244, 248, 249, 255, 273, 390, 427, 458, 479, 611, 670], "ζ = 1/2": [-124, -59, 34, 42, 66, 73, 98, 99, 129, 132, 134, 175, 235, 244, 246, 266, 275, 292, 360, 419, 464, 495, 602, 653], "ζ = 3/4*": [-145, -94, 37, 43, 58, 58, 70, 74, 96, 130, 131, 146, 236, 239, 247, 264, 276, 281, 394, 435, 475, 485, 593, 610], "ζ = 1": [-151, -121, -121, -36, 43, 43, 66, 66, 66, 130, 131, 131, 237, 237, 254, 256, 256, 279, 432, 462, 462, 480, 543, 607]}, "(ζ, ζ, ζ)": {"ζ = 0": [-54, -54, -36, -36, -36, 0, 0, 0, 125, 125, 125, 207, 233, 233, 251, 251, 251, 262, 431, 431, 453, 453, 619, 668], "ζ = 1/8*": [-65, -65, -31, 32, 32, 42, 42, 46, 124, 127, 127, 208, 237, 237, 245, 251, 251, 271, 416, 416, 465, 465, 615, 670], "ζ = 5/24*": [-68, -68, -21, 51, 51, 70, 70, 72, 122, 129, 129, 205, 242, 242, 243, 252, 252, 279, 400, 400, 476, 476, 610, 673], "ζ = 1/4": [-68, -68, -11, 59, 59, 80, 80, 84, 121, 130, 130, 202, 244, 244, 244, 255, 255, 283, 392, 392, 481, 481, 607, 674], "ζ = 3/8*": [-65, -65, 29, 75, 75, 100, 100, 114, 118, 134, 134, 189, 244, 244, 249, 267, 267, 295, 371, 371, 491, 491, 600, 677], "ζ = 1/2": [-63, -63, 36, 80, 80, 107, 107, 116, 130, 136, 136, 177, 244, 244, 252, 275, 275, 300, 360, 360, 495, 495, 596, 678]}}, "density_of_states": {"bin_width_cm-1": 40, "percent_of_modes": [4, 13, 7, 13, 2, 6, 16, 4, 0, 4, 4, 6, 3, 0, 1, 5, 2], "percent_imaginary": 10.3}, "mean_frequency_cm-1": null, "zero_point_energy_meV_per_atom": null, "vibrational_entropy_J_per_K_mol_atoms": null, "isochoric_heat_capacity_J_per_K_mol_atoms": null}, "ground_state": {"method": "r²SCAN+U", "program": "our DFT code", "energy_above_hull_meV_per_atom": 61, "magnetic_order": "none"}, "notes_on_the_results": {"notes": ["There are imaginary modes at 8 of the 8 wavevectors that were calculated. The lowest calculated mode is 151i cm⁻¹ at X. It has 70% of its kinetic energy on F and 26% on Ge, and moves the atoms mostly along the wavevector. F moves furthest. So the crystal would distort at 0 K, unless zero-point motion prevents it. Heat can make such a structure stable, which harmonic phonons can't show.", "The sums over the modes don't count as values, since they need every mode to be real. With every imaginary mode, which is 10.3% of all, taken as a real one of the same size, the sums over the zone give a mean frequency of 235 cm⁻¹, a zero-point energy of 43.8 meV per atom, and at 298 K an entropy of 31.7 and a heat capacity of 21.6 J/(K·mol of atoms). The lowest gap in the spectrum runs from 209 to 233 cm⁻¹."]}, "run_times": {"this_property": ["Our DFT code, r²SCAN+U single point, 5 runs (8 atoms, 256 k-points): 8 to 35 s each on 4 vCPUs (AMD EPYC), summing to 2.3 min.", "Our DFT code, r²SCAN+U single point, 27 runs: from 15 s (16 atoms, 128 k-points) to 47 s (32 atoms, 64 k-points) on 16 vCPUs, summing to 13 min.", "Our DFT code, r²SCAN+U DFPT permittivity and Born charges with their ground state (8 atoms, 4×4×4 k-mesh, further k-points of its own for the field's response): 32 s on 4 vCPUs (AMD EPYC).", "phonopy, phonon spectrum and thermal properties from given force constants (8 atoms): 3 s on 4 vCPUs (AMD EPYC).", "phonopy, phonon density of states from given force constants (8 atoms): 3 s on 4 vCPUs (AMD EPYC).", "phonopy, phonon dispersion from given force constants (8 atoms): 2 s on 4 vCPUs (AMD EPYC).", "Together these used 3.7 vCPU-hours."]}}